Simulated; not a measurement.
{"formula": "CuC2N3", "space_group": "Cmcm", "property": "point defect", "of": {"defect": "Mg on Cu's site"}, "method": {"name": "r²SCAN+rVV10 supercell at one k-point, searched from several starting structures in PBEsol, relaxed in VASP, given its energies by single points in our DFT code, corrected for its size, and set against HSE06's band edges", "program": "VASP 6.6.1 for the supercells' structures, with our DFT code for their energies, our DFT code for the band edges and the permittivity, and pydefect 0.10.1 for the correction", "known_error": "Twenty donors' levels were 0.15 eV from measured ones on average, but the seven deeper than 0.1 eV were 0.4 off and the worst 1.4; formation energies were 0.5 eV off for Schottky and Frenkel pairs, nearly all in halides, and a like calculation of neutral oxygen vacancies was 0.8 eV off. All those tests but the oxygen vacancies' had VASP's energies for the supercells, and not our DFT code's. The cells weren't relaxed again in our DFT code, which would usually change the energies only slightly. A capture's relaxation and emission peak are more sensitive to that."}, "notes": ["Charges from +1 to −1 were calculated, in a supercell of 108 atoms whose images lie 10.1 Å apart. There, at one mean-value k-point, away from Γ, VASP relaxed eight defect structures with PBEsol, and then, with r²SCAN+rVV10, the best at each charge that the defect held. A relaxation stops, often at its first step in the second functional, once it is predicted to gain under 4 meV more in the first or 8 meV in the second, and that gain is counted. One that runs out of steps may have up to 50 meV left. The size correction (after Kumagai and Oba) uses a static permittivity of 4.1 to 8.4 by axis.", "The remaining notes are on the crystal's structure and ground state.", "The gap in r²SCAN+rVV10 is typically 20 to 30% too narrow, by our tests."], "caution": "Some of these results are doubtful; see the notes after them.", "values": {"host_band_gap_eV": 3.4, "stable_charges": [1, 0, -1], "transition_levels": [{"charges": "+1/0", "above_valence_band_eV": 3.19, "below_conduction_band_eV": 0.21}, {"charges": "0/-1", "above_valence_band_eV": 3.3, "below_conduction_band_eV": 0.1}], "formation_energy_with_fermi_level_at_valence_band_top_eV": {"+1": -0.77, "0": 2.42, "-1": 5.72}, "formation_energy_with_fermi_level_in_mid_gap_eV": 0.93, "growth_for_these_energies": {"chemical_potentials_from_elements_at_0_K_eV": {"Mg": -3.17, "Cu": 0.0}, "in_equilibrium_with": ["the phases into which the crystal would decompose, in its place", "elemental C", "elemental Cu", "solid MgCN₂ from the Materials Project"]}, "unpaired_electrons": {"+1": 0, "0": 1, "-1": 0}, "capture_of_a_carrier": {"charge_before": 0, "captures": "hole", "zero_phonon_line_eV": 3.19, "relaxation_energy_eV": 0.78, "mean_phonon_energy_meV": null, "huang_rhys_factor": null, "classical_barrier_to_nonradiative_capture_eV": null, "emission_peak_if_radiative_eV": 2.41, "emission_width_at_300_K_eV": 0.52}}, "structure": {"cell": {"a": 3.37, "b": 5.791, "c": 15.611}, "sites": [["Cu", "4a", 0, 0, 0], ["C", "8f", 0, 0.1842, 0.1767], ["N", "4c", 0, 0.2846, 0.25], ["N", "8f", 0, 0.1197, 0.1059]], "relaxed_in": "r²SCAN+rVV10", "starting_structure": "a calculated one from the Materials Cloud three-dimensional crystals database, as copied in the data set Massive Atomic Diversity"}, "ground_state": {"method": "r²SCAN+rVV10", "program": "our DFT code", "energy_above_hull_meV_per_atom": 346, "magnetic_order": "none"}, "notes_on_the_results": {"notes": ["Aligned by the mean electrostatic potential, HSE06's valence-band top lies 0.74 eV below r²SCAN+rVV10's, and its conduction-band bottom 0.36 eV above r²SCAN+rVV10's, whose gap is 2.30 eV with the supercell's settings. Unless it is said below, a deep level stays put while those edges move, so its depth changes by that edge's shift.", "The formation energies and levels are from single points in our DFT code with r²SCAN+rVV10, at the same k-point, on the structures that VASP relaxed: the perfect cell's and the defect's at charges of +1, 0 and −1. The elements' energies are our DFT code's too, as the chemical potentials are. The structures, the spins, the orbitals that decide which states count and the relaxation that follows a capture are VASP's. So are r²SCAN's own gap and band edges above.", "At a charge of +1, it has 4 N at 1.96 to 2.21 Å, where Cu had 2 N at 1.79 Å, and lies 1.1 Å off the site. At a charge of 0, with one unpaired electron and 68% of the atoms' spin on three Cu and three C, it has 4 N at 1.98 to 2.18 Å, where Cu had 2 N at 1.79 Å, and lies 1.0 Å off the site. At a charge of −1, it has 4 N at 2.01 to 2.16 Å, where Cu had 2 N at 1.79 Å, and lies 1.1 Å off the site, and 3 Cu atoms have moved 0.5 to 0.7 Å off their sites.", "By these energies the crystal can't form from N₂ at 1000 K and 1 bar (−1.03 eV for N), so, of the growths that its competing phases allow, the one that needs the least of that gas is taken, whether or not it is the best. These energies put the crystal 322 meV per atom above its competing phases of other formulas, so it is taken as level with them, which narrows the chemical potentials' range or fixes them.", "At a charge of 0 the defect can capture a hole from the valence-band top, which frees 3.19 eV. The atoms then rearrange, by 14.5 amu^½ Å in mass-weighted distance, and give 0.78 eV to phonons, so the emission peaks at 2.41 eV. Of that relaxation, 0.06 eV is the correction for the cell's size, mostly for the ions' polarisation beyond it. The motion and its forces are only those within the cell. An atom moves by 1.5 Å or more, so that distance is too long if a like site lies nearer. By the forces that set off that motion, the phonons' mean energy is 42 meV, and so the Huang–Rhys factor is 18. That makes the band 0.43 eV wide at half its height in the cold, and 0.52 eV at 300 K. The two states' parabolas cross 1.9 eV up, which is the classical barrier to capture without light. Any error in HSE06's gap passes into these energies. One pair of parabolas doesn't describe so long a move, so the phonons' energy, the Huang–Rhys factor and the barrier can't be trusted. In our tests in GaN, this method's emission peaks were 0.15 to 0.9 eV too low.", "With the Fermi level less than 0.77 eV above the valence-band top its energy is below zero, so it would form until it had pushed the Fermi level back. No growth is in equilibrium with so unstable a crystal. Its own atoms' chemical potentials are on average 0.32 eV higher than those that are used, and one element's may be many times that, which would shift the formation energies, but not the levels.", "The level (0/−1) lies inside r²SCAN's own conduction band, and would leave the gap if it moved with that edge to HSE06's. The level (0/−1) lies so near the conduction-band bottom that the charge −1 may not be stable. The charge 0 is stable by only 0.06 eV, which is within this method's error, so it may not be stable at all. Only the nearest neighbours are listed, so longer bonds may be left out. HSE06 often makes so wide a gap too narrow, by a few tenths of an eV or, in the widest, by over 2 eV, so levels may lie further from one edge or both than is given, and one just inside the true gap may be missed. The edges' error also passes into the formation energies of charged states, and of those with a shallow or localised carrier."]}, "run_times": {"this_property": ["Our DFT code, r²SCAN single point, 2 runs (12 atoms): 7 s (288 k-points) and 9 s (60 k-points) on 4 vCPUs.", "Our DFT code, r²SCAN single point with band energies, 3 runs (12 atoms): from 5 s (60 k-points, bands at 12 k-points) to 13 s (60 k-points, bands at 106 k-points) on 4 vCPUs (Intel Xeon 6975P-C), summing to 28 s.", "Our DFT code, HSE06 single point with band energies (12 atoms, 60 k-points, bands at 2 k-points): 10 min on 16 vCPUs (AMD EPYC).", "Our DFT code, r²SCAN DFPT Γ-point phonons, permittivity and Born charges with their ground state (12 atoms, 128 k-points, further k-points of its own for the field's response): 2.3 min on 4 vCPUs (Intel Xeon Platinum 8488C).", "pydefect, finite-size charge corrections, 9 runs: 2 to 4 s each on 4 vCPUs, summing to 27 s.", "Our DFT code, r²SCAN+rVV10 single point, 4 runs (108 atoms, 1 k-point): from 52 s (charged cell) to 86 s (spin-polarised) on 4 vCPUs (Intel Xeon), summing to 4.5 min.", "Our DFT code, r²SCAN+rVV10 single point with band energies (12 atoms, 150 k-points, bands at 4 k-points): 14 s on 4 vCPUs (Intel Xeon).", "Its runs, timed or not, include those on the perfect crystal, and any on an element, but not those behind its hull of competing phases."]}}